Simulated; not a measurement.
{"formula": "CrSnIrO6", "space_group": "P4_2nm", "property": "band gap and magnetic moments under pressure", "method": {"name": "r²SCAN+U (U = 1 eV on Cr), from cells of slightly less and more volume with the shape and atoms relaxed, at 0 K", "program": "The DFT code (and the DFT code for the ground state's spin–orbit coupling)", "known_error": "In our tests of r²SCAN on nine mostly stiff crystals without moments, the gap's dE/d ln V was on average 1.0 eV from the measured one and its dE/dP 7 meV per GPa, though a soft crystal's error per GPa can be many times that, and those tests say nothing of a magnet's slopes."}, "notes": ["The remaining notes are on the crystal's structure and ground state.", "The ground state's two gaps alone don't show whether spin–orbit coupling has inverted the bands.", "The magnetic orders were compared without spin–orbit coupling, which is strong on Ir, and can change which is lowest.", "r²SCAN+U can choose the wrong magnetic order, or give one to a crystal that really has none."], "caution": "Some of these results are doubtful; see the notes after them.", "values": {"gap_slope_with_pressure_meV_per_GPa": -11.9, "gap_slope_with_log_volume_eV": 2.69, "least_direct_gap_slope_with_log_volume_eV": 2.76, "log_moment_slope_with_log_volume": 0.65, "hydrostatic_bulk_modulus_GPa": 226}, "structure": {"cell": {"a": 4.579, "c": 9.359}, "sites": [["Cr", "2a", 0, 0, 0], ["Sn", "2a", 0, 0, 0.3311], ["Ir", "2a", 0, 0, 0.6648], ["O", "4c", 0.1847, 0.1847, 0.8332], ["O", "4c", 0.1966, 0.1966, 0.5036], ["O", "4c", 0.1998, 0.1998, 0.1601]], "relaxed_in": "r²SCAN+U (U = 1 eV on Cr)", "starting_structure": "a calculated one from the Alexandria database"}, "ground_state": {"method": "r²SCAN+U", "program": "The DFT code, and the DFT code for spin–orbit coupling, in r²SCAN's locally collinear form", "energy_above_hull_meV_per_atom": 43, "band_gap_eV": 0.25, "band_gap_with_spin_orbit_eV": 0.4, "magnetic_order": "ferrimagnetic"}, "notes_on_the_results": {"notes": ["With 1% less and more volume (steps of 0.01 in ln V), and the shape and atoms relaxed, in the same magnetic order, the pressure changes by +2.31 and −2.20 GPa, which is a bulk modulus of 226 GPa. Each 1% of volume changes a by 0.40% and c by 0.20%.", "The r²SCAN+U gap changes by −27 meV when squeezed and by +27 meV when stretched, so dE/d ln V is 2.69 eV and dE/dP is −11.9 meV per GPa.", "The least direct gap changes by −28 meV when squeezed and by +28 meV when stretched, so its dE/d ln V is 2.76 eV and its dE/dP is −12.2 meV per GPa.", "The integral of the spin density's size, which is 0.52 μB per atom, changes by −0.66% when squeezed and by +0.65% when stretched, so d ln m/d ln V is 0.65. The net moment doesn't change.", "Spin–orbit coupling may invert the bands, and these values, which leave it out, could then be far off.", "The remaining notes are on the crystal's structure and ground state.", "The crystal has moments on Ir, which has no U, and in our tests on such compounds so narrow a gap in r²SCAN+U was typically a seventh of HSE06's.", "That build's U acts on slightly different orbitals, and its runs started from the ground state's moments, but not from its filling of the orbitals. The two runs' gaps are 0.40 eV with the coupling and 0.28 eV without it. The gap with the coupling is given as it stands, so its difference from the ground state's own gap includes the change of PAW data.", "With spin–orbit coupling, Ir's spin density can point many ways within each atom, and r²SCAN has no unique form for that. The run with it takes the locally collinear form, which follows the spin's direction at each point. The gap and Ir's spin can depend strongly on that choice, and on the code. The projected form, which is the DFT code's default and takes only the spin along one axis, tends to give narrower gaps, and the multicollinear form wider ones. None is known to be the most accurate."]}, "run_times": {"this_property": ["r²SCAN+U relaxation in a fixed cell, 5 runs (18 atoms, 192 k-points, spin-polarised): from 19 s (1 step) to 53 s (4 steps) on 16 vCPUs (AMD EPYC), summing to 2.7 min.", "r²SCAN+U single point with band energies, 3 runs (18 atoms, 192 k-points, spin-polarised): from 23 s to 34 s (both of those: bands at 73 k-points) on 16 vCPUs (AMD EPYC), summing to 82 s.", "Together these used 65 vCPU-minutes."]}}